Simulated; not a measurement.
{"formula": "MoCr3N", "space_group": "Pm-3m", "property": "magnetic moments under pressure", "method": {"name": "r²SCAN, from cells of slightly less and more volume with the shape and atoms relaxed, at 0 K", "program": "dft", "known_error": "In our tests of r²SCAN on three strongly magnetic metals, the net moment's fall with pressure was within 12% of the measured one in two of them, but three times too small in YFe₂, and in 29 crystals whose d ln m/d ln V was 1 or more, another meta-GGA found no magnetic order in half, and typically differed by a factor of two in the rest."}, "notes": ["r²SCAN can give V, Cr or Mn moments that are too large, or that the real metal lacks, and may then make it far too soft. In one test, on ten metals in which a third or more of the atoms were of those elements and had at least 1 μB, three bulk moduli were 24 to 43% below the measured ones, and the rest within 18%.", "The remaining notes are on the crystal's structure and ground state.", "r²SCAN can give a metal moments that are too large, or that the real one lacks, and can choose the wrong order."], "structure": {"cell": {"a": 3.872}, "sites": [["Mo", "1a", 0, 0, 0], ["Cr", "3c", 0, 0.5, 0.5], ["N", "1b", 0.5, 0.5, 0.5]], "relaxed_in": "r²SCAN", "starting_structure": "a calculated one from the Alexandria database"}, "values": {"log_moment_slope_with_log_volume": 3.68, "hydrostatic_bulk_modulus_GPa": 178}, "ground_state": {"method": "r²SCAN", "program": "dft", "energy_above_hull_meV_per_atom": 319, "magnetic_order": "antiferromagnetic"}, "notes_on_the_results": {"notes": ["With 2% less and more volume (steps of 0.02 in ln V), and the shape and atoms relaxed, in the same magnetic order, the pressure changes by +3.71 and −3.41 GPa, which is a bulk modulus of 178 GPa.", "The integral of the spin density's size, which is 1.19 μB per atom, changes by −7.65% when squeezed and by +7.08% when stretched, so d ln m/d ln V is 3.68."]}, "run_times": {"this_property": ["r²SCAN relaxation in a fixed cell, 5 runs (10 atoms, 9×9×9 k-mesh, spin-polarised, 1 step): 6 to 23 s each on 16 vCPUs, summing to 79 s."]}}